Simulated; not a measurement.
{"formula": "V2O5", "space_group": "Pmmn", "property": "lattice thermal conductivity", "of": {"temperature_K": 600}, "method": {"name": "the phonons' Boltzmann equation with three-phonon, four-phonon and isotope scattering, and wave-like tunnelling between branches, on forces from r²SCAN+rVV10", "program": "The DFT code, phono3py 4.13 and FourPhonon 1.3, with our own scripts for the force constants", "known_error": "In our test of r²SCAN near 300 K on 7 crystals with such strongly damped phonons, it was typically a factor of 1.4 from the measured value, and mostly too low."}, "notes": ["The conductivity is a mean over directions, for the perfect lattice as it is at 0 K, whether or not that survives to this temperature.", "The force constants were fitted to the forces in 100 randomly displaced supercells, with Born charges found by perturbation theory with r²SCAN.", "The strongest bonds set the cubic forces' share, which says little of a loosely held atom.", "The carriers' medians are weighted by the heat that each mode carries, and that of the free path needn't be the product of the other two. These medians follow whichever modes still carry the heat, so more scattering can raise them.", "The carriers' speed along a direction is only its part that way, and the figures that name no direction are of the mean.", "Branches are counted from the lowest at each wavevector.", "The phonons' mesh has 715 wavevectors, and a listed mode's share of the heat is that of all its equivalent wavevectors together. The modes nearest Γ also stand for the longer waves that the mesh misses, so their shares, and those of the lowest frequencies, depend on the mesh. The four-phonon rates are sampled at random, so the lifetime and share of a mode that is scattered mostly that way can be far off.", "Tunnelling between branches is in the conductivity, and is left out of the shares of the heat and of the medians. Tunnelling isn't calculated again for any figure in grains, with one isotope or without four-phonon scattering.", "The grains' walls are taken to scatter every phonon.", "Wavevectors q are in the reciprocal axes of the conventional cell.", "The remaining notes are on the crystal's structure and ground state.", "A real form can lie above another if it is made at high pressure or temperature. DFT can also misrank two forms, as r²SCAN puts rutile above anatase, and hcp Co above bcc.", "In our tests on thirteen oxides of pentavalent V, the gap in r²SCAN was from 13% narrower than the measured one to 30% wider, and more often wider."], "caution": "Some of these results are doubtful; see the notes after them.", "structure": {"origin_choice": 2, "cell": {"a": 3.535, "b": 11.563, "c": 4.222}, "sites": [["V", "4e", 0.25, 0.1018, 0.1119], ["O", "2a", 0.25, 0.25, 0.0065], ["O", "4e", 0.25, 0.1032, 0.4853], ["O", "4e", 0.25, 0.5687, 0.9962]], "relaxed_in": "r²SCAN+rVV10", "starting_structure": "a measured one from the Crystallography Open Database"}, "values": {"conductivity_W_per_m_K": 3.6, "conductivity_by_axis_W_per_m_K": {"a": 5.5, "b": 3.4, "c": 2.0}, "isotopically_pure_conductivity_W_per_m_K": 3.6, "conductivity_in_100_nm_grains_W_per_m_K": 3.2, "lattice_thermal_diffusivity_mm2_per_s": 1.2, "isochoric_heat_capacity_MJ_per_m3_K": 3.01, "heat_carriers": {"median_free_path_nm": 5.0, "median_speed_km_per_s": 3.3, "median_lifetime_ps": 1.5, "percent_of_heat_capacity_that_carries_half_the_heat": 2.5}, "heat_carriers_along_the_best_direction": {"median_speed_km_per_s": 3.1, "median_lifetime_ps": 1.5, "percent_of_heat_capacity_that_carries_half_the_heat": 1.7}, "heat_carriers_along_the_worst_direction": {"median_speed_km_per_s": 2.1, "median_lifetime_ps": 1.0, "percent_of_heat_capacity_that_carries_half_the_heat": 2.2}, "frequency_below_which_heat_is_carried_cm-1": {"50%": 99, "90%": 611}, "percent_of_heat_by_frequency_cm-1": {"0 to 100": 50, "100 to 200": 24, "200 to 300": 3, "300 to 400": 7, "400 to 500": 4, "500 to 600": 2, "600 to 700": 2, "700 to 800": 4, "over 800": 5}, "percent_of_heat_by_branch": {"1": 13, "2": 17, "3": 17, "4": 6, "5": 8, "6": 5, "7 to 42": 35}, "modes_that_carry_the_most_heat": [{"branch": 3, "at": "q = (1/13, 0, 0)", "equivalent_wavevectors": 2, "frequency_cm-1": 62, "speed_km_per_s": 8.2, "lifetime_ps": 10, "percent_of_heat": 3.1}, {"branch": 2, "at": "q = (1/13, 0, 0)", "equivalent_wavevectors": 2, "frequency_cm-1": 28, "speed_km_per_s": 4.1, "lifetime_ps": 35, "percent_of_heat": 2.7}, {"branch": 3, "at": "q = (0, 1/5, 0)", "equivalent_wavevectors": 2, "frequency_cm-1": 45, "speed_km_per_s": 7.4, "lifetime_ps": 15, "percent_of_heat": 2.6}, {"branch": 1, "at": "q = (0, 1/5, 0)", "equivalent_wavevectors": 2, "frequency_cm-1": 21, "speed_km_per_s": 3.5, "lifetime_ps": 65, "percent_of_heat": 2.6}, {"branch": 3, "at": "q = (1/13, 0, 1/11)", "equivalent_wavevectors": 4, "frequency_cm-1": 69, "speed_km_per_s": 7.5, "lifetime_ps": 4.9, "percent_of_heat": 2.0}, {"branch": 5, "at": "q = (1/13, 1/5, 1/11)", "equivalent_wavevectors": 8, "frequency_cm-1": 85, "speed_km_per_s": 5.4, "lifetime_ps": 3.6, "percent_of_heat": 1.4}, {"branch": 3, "at": "q = (0, 1/5, 1/11)", "equivalent_wavevectors": 4, "frequency_cm-1": 55, "speed_km_per_s": 5.5, "lifetime_ps": 5.5, "percent_of_heat": 1.2}, {"branch": 2, "at": "q = (0, 1/5, 1/11)", "equivalent_wavevectors": 4, "frequency_cm-1": 31, "speed_km_per_s": 3.3, "lifetime_ps": 13, "percent_of_heat": 1.0}], "heat_capacity_weighted_anharmonic_linewidth_percent_of_frequency": 5.6, "cubic_forces_at_classical_thermal_displacements_percent_of_harmonic": 21, "four_phonon_percent_of_heat_carrying_phonons_scattering": 21, "tunnelling_percent_of_conductivity": 17}, "ground_state": {"method": "r²SCAN+rVV10", "program": "dft", "energy_above_hull_meV_per_atom": 13, "magnetic_order": "none"}, "notes_on_the_results": {"notes": ["The conductivity would be 32% higher without four-phonon scattering, and 1% lower in the relaxation-time approximation.", "Our own correction for the longest sound waves, which phono3py's mesh samples poorly, gives 8% of the conductivity.", "At 600 K its phonons are strongly damped. Heat then also shifts their frequencies, which is left out, and can change the value by a third or more.", "A separate calculation of its harmonic spectrum, by frozen waves, found no imaginary mode at its own wavevectors.", "The remaining notes are on the crystal's structure and ground state.", "The crystal's relaxation began in space group Pmn2_1 with 14 atoms in the primitive cell, and ended within 0.03 Å of the higher symmetry of space group Pmmn.", "The crystal lies 13 meV per atom above another structure of this formula, one from our own calculations in space group P4/n."]}, "run_times": {"this_property": ["Drawing of randomly displaced supercells: 2 s on 4 vCPUs (AMD EPYC).", "r²SCAN+rVV10 single point, 78 runs: from 26 s (56 atoms, 6 k-points) to 55 s (70 atoms, 8 k-points) on 16 vCPUs (AMD EPYC), summing to 51 min.", "r²SCAN+rVV10 single point, 26 runs: from 44 s (42 atoms, 6 k-points) to 1.8 min (56 atoms, 4 k-points) on 4 vCPUs (AMD EPYC), summing to 33 min.", "r²SCAN DFPT permittivity and Born charges with their ground state (14 atoms, 100 k-points, 400-point k-mesh for the field's response in a reduced basis): 2.4 min on 16 vCPUs (Intel Xeon).", "phono3py and FourPhonon, phonon Boltzmann transport with three-phonon scattering and randomly sampled four-phonon processes, after a fit of force constants to given forces (14 atoms, 715 three-phonon q-points): 5.2 min on 16 vCPUs (AMD EPYC).", "Together these used 18 vCPU-hours."]}}